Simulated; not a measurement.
{"formula": "CuMnCl4", "space_group": "P2/m", "property": "one free layer's structure and bands, and the energy to peel it off the crystal", "method": {"name": "r²SCAN+U+rVV10 (U = 1.7 eV on Mn)", "program": "dft", "known_error": "Layers with moments or a Hubbard U are all but untested against measurement, and in our tests of r²SCAN+rVV10 on others its exfoliation energies lay within the wide scatter of measurements for three crystals and 35% under the one measurement for a fourth, and of gapless layers only graphene has been compared, whose work function it put 0.3 eV too low."}, "notes": ["The layer's gap and levels depend on the Hubbard U, and on the program: in our tests on three such layers, two programs' gaps differed by 0.03 to 0.5 eV.", "The layer's values leave out spin–orbit coupling.", "The free layer keeps the order of spins that it has within the crystal, and no other was tried.", "The shortest contact between the crystal's layers is Cl–Cl.", "The layer was relaxed with about 14 Å of vacuum between its images, keeping its symmetry, and wasn't tested for distortions or unstable vibrations. Its cell is converged to about 0.3% by its stress, with any steps made between relaxations in fixed cells.", "The space group and the ground state are the bulk crystal's, as are the sizes of the errors in the later notes, though their warnings about the method hold for the layer too.", "The remaining notes are on the crystal's structure and ground state.", "r²SCAN binds monovalent Cu in halides too weakly against divalent Cu and the metal, by 0.3 to 0.5 eV for each Cu atom in our tests against measurement. So it makes the real CuCl, CuBr and CuI unstable, and halides with less Cu too stable.", "r²SCAN+U+rVV10 can choose the wrong magnetic order, or give one to a crystal that really has none."], "caution": "Some of these results are doubtful; see the notes after them.", "structure": {"free_layer": {"layer_group_in_its_standard_setting": "p2/m11", "cell": {"a": 3.459, "b": 6.477, "gamma": 90.0}, "columns": ["element", "x", "y", "height_Å", "moment_within_its_sphere_μB"], "atoms": [["Cu", 0.0, 0.0, 0.0, 0.56], ["Mn", 0.5, 0.5, 0.0, -4.41], ["Cl", 0.0, 0.6442, -1.478, -0.04], ["Cl", 0.5, 0.1408, -1.286, 0.13], ["Cl", 0.5, 0.8592, 1.286, 0.13], ["Cl", 0.0, 0.3558, 1.478, -0.04]], "relaxed_in": "r²SCAN+U+rVV10 (U = 1.7 eV on Mn)"}, "bulk_crystal": {"cell": {"a": 6.3, "b": 3.459, "c": 6.477, "beta": 113.25}, "sites": [["Cu", "1a", 0, 0, 0], ["Mn", "1f", 0, 0.5, 0.5], ["Cl", "2m", 0.2545, 0, 0.7418], ["Cl", "2n", 0.2219, 0.5, 0.2266]], "relaxed_in": "r²SCAN+U+rVV10 (U = 1.7 eV on Mn)", "starting_structure": "a calculated one from the Open Quantum Materials Database"}}, "values": {"exfoliation_energy_meV_per_Å2": 13.2, "exfoliation_energy_meV_per_atom": 49, "exfoliation_energy_from_a_better_stacking_meV_per_Å2": 14.0, "layer_band_gap_eV": 0.0, "layer_states_at_fermi_level_per_eV_per_atom": 0.42, "layer_gap_of_one_spin_eV": 4.6, "layer_work_function_eV": 6.8, "layer_magnetic_order": "ferrimagnetic", "layer_net_moment_μB_per_formula_unit": 4.0, "layer_thickness_between_outermost_nuclei_Å": 2.96, "layer_strain_when_freed_percent": 0.0, "layer_spacing_in_the_crystal_Å": 5.79, "shortest_contact_between_layers_Å": 3.55}, "ground_state": {"method": "r²SCAN+U+rVV10", "program": "dft", "energy_above_hull_meV_per_atom": 39, "magnetic_order": "ferrimagnetic", "kind_of_order_is_decided_in_this_method": false}, "notes_on_the_results": {"notes": ["By an estimate from runs of rigid layers, the crystal would gain 0.7 meV/Å² by sliding its layers to another stacking.", "The layer is a half-metal, whose Fermi level lies in the gap of one spin.", "Its electrons with a Hubbard U keep the orbitals that they fill in the crystal.", "The remaining notes are on the crystal's structure and ground state.", "The magnetic order is undecided, since the lowest states are too close to rank with confidence.", "The crystal comes out as a metal with its U, which suits insulators: a U favours moments, and an order of charges or orbitals that would open a gap can be missed."]}, "run_times": {"this_property": ["r²SCAN+U+rVV10 single point, 11 runs (6 atoms, spin-polarised): from 29 s (144 k-points, cell with vacuum) to 95 s (1,728 k-points) on 16 vCPUs (Intel Xeon), summing to 10 min.", "r²SCAN+U+rVV10 relaxation in a fixed cell, 3 runs (6 atoms, 144 k-points, spin-polarised, cell with vacuum): from 43 s (4 steps) to 58 s (3 steps) on 16 vCPUs (Intel Xeon), summing to 2.4 min.", "r²SCAN+U+rVV10 single point with band energies, 2 runs (6 atoms, 144 k-points, spin-polarised, cell with vacuum): 40 s (bands at 30 k-points) and 51 s (bands at 172 k-points) on 16 vCPUs (Intel Xeon).", "Together these used 3.8 vCPU-hours."]}}